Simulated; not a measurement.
{"formula": "AgPaCl6", "space_group": "C2/m", "property": "relaxed structure and formation energy", "method": {"name": "r²SCAN+rVV10", "program": "dft", "known_error": "On compounds of Pa to Cm in our tests, with or without rVV10, it missed over 50 measured formation enthalpies by 0.07 to 0.08 eV per atom and 147 volumes by 2.2% on average. Its competing phases and elements may have used any of our builds. Put on one zero, their energies agreed within 0.13 meV per atom in nine of ten, but about one magnetic run in fifty ended in another state."}, "notes": ["A learned potential took the relaxation's first steps, and DFT finished it. No distortion of lower symmetry was looked for, except any that an order of spins or orbitals brings, so the crystal may be unstable against one.", "The values with spin–orbit coupling rest on a further run, with no atom moved. All the others leave it out. With Pa to Cm we haven't tested the coupling's effect on the formation energy against measurement, and it can differ much between functionals and between programs.", "The hull is built from a list of measured and predicted phases of these elements, in the same method. Most of those were relaxed by a learned potential and then loosely by DFT, which in a few left the potential's cell as it was.", "In our tests the cohesive energies of 22 transition metals missed by 0.4 eV per atom on average, and a compound carries its elements' errors in proportion.", "In our tests the cohesive energies of Th to Cm missed by up to 1 eV per atom.", "A label such as Cl1 counts that element's sites, in the structure's order.", "The formation energy is relative to fcc Ag, tetragonal Pa and Cl₂ molecules.", "Our list of phases has no other structure of this formula, so none was compared.", "Few compounds of Pa have been made, so a missing competing phase is likelier than usual.", "Protactinium has no stable isotope, so this crystal is radioactive.", "Where empty 5f levels set the gap, that in r²SCAN+rVV10 can be far narrower than a hybrid functional's, and we haven't tested it against measurement.", "With spin–orbit coupling a gap in r²SCAN+rVV10 is usually too narrow, so it needn't be nearer the real one than the gap without."], "values": {"formation_energy_eV_per_atom": -1.804, "energy_above_hull_meV_per_atom": 0, "cohesive_energy_eV_per_atom": 4.04, "band_gap_eV": 1.6, "gap_is_direct": true, "least_direct_gap_eV": 1.6, "density_g_per_cm3": 4.18, "volume_Å3_per_atom": 27.37, "magnetic_order": "none", "formation_energy_with_spin_orbit_eV_per_atom": -1.812, "band_gap_with_spin_orbit_eV": 1.43, "least_direct_gap_with_spin_orbit_eV": 1.43, "dimensions_of_bonding": 2, "is_polar": false, "nearest_neighbours_Å": {"Pa–Cl": 2.54, "Ag–Cl": 2.68}, "neighbours": {"Ag": "6 Cl (4 at 2.68 and 2 at 2.79 Å) [AgCl₆ octahedron]", "Pa": "6 Cl (2 at 2.54 and 4 at 2.57 Å) [PaCl₆ octahedron]", "Cl1": "1 Pa at 2.54 Å and 1 Ag at 2.79 Å", "Cl2": "1 Pa at 2.57 Å and 1 Ag at 2.68 Å"}, "shortest_distances_of_other_pairs_Å": {"Ag–Pa": 3.73}, "lowest_mixture_of_other_formulas": [{"formula": "PaCl5", "space_group": "C2/c", "share_of_atoms": 0.75, "formation_energy_eV_per_atom": -2.158, "structure_is_from": "the Materials Project"}, {"formula": "AgCl", "space_group": "Fm-3m", "share_of_atoms": 0.25, "formation_energy_eV_per_atom": -0.673, "structure_is_from": "the Materials Project"}], "energy_above_that_mixture_meV_per_atom": -17}, "structure": {"cell": {"a": 6.542, "b": 11.027, "c": 6.459, "beta": 109.96}, "sites": [["Ag", "2a", 0, 0, 0], ["Pa", "2d", 0, 0.5, 0.5], ["Cl", "4i", 0.2562, 0, 0.7328], ["Cl", "8j", 0.2342, 0.3327, 0.7456]], "relaxed_in": "r²SCAN+rVV10", "before_relaxation": {"source": "a calculated one from the Open Quantum Materials Database", "space_group": "C2/m", "cell": {"a": 6.626, "b": 11.818, "c": 6.59, "beta": 110.52}, "sites": [["Ag", "2a", 0, 0, 0], ["Pa", "2d", 0, 0.5, 0.5], ["Cl", "4i", 0.2644, 0, 0.7319], ["Cl", "8j", 0.237, 0.3437, 0.7413]]}}, "notes_on_the_results": {"notes": ["Through its 6 Cl, Ag shares edges with 2 Pa, and corners with 2 Pa. Through its 6 Cl, Pa shares edges with 2 Ag, and corners with 2 Ag.", "The strongest bonds, judged by their lengths, form layers, and the shortest contact between those is Cl–Cl at 3.67 Å.", "No moments survive from a start with parallel spins.", "The band gap is direct, at the zone-boundary point k = (0, 1, 0). Here k is in the reciprocal axes of the conventional cell."]}, "run_times": {"relaxation_and_ground_state": ["The learned potential PET-MAD, first guess at the structure, which DFT may not use (8 atoms): 10 s on 4 vCPUs (AMD EPYC).", "r²SCAN+rVV10 single point, 2 runs (8 atoms): 7 s (36 k-points, spin-polarised) and 7 s (3×3×3 k-mesh) on 4 vCPUs (Intel Xeon 6975P-C).", "r²SCAN+rVV10 relaxation (8 atoms, 36 k-points, 7 steps): 11 s on 4 vCPUs (Intel Xeon 6975P-C).", "r²SCAN+rVV10 relaxation (8 atoms, 192 k-points, 2 steps): 11 s on 16 vCPUs (Intel Xeon).", "r²SCAN+rVV10 single point with band energies, 2 runs (8 atoms, 36 k-points): 6 s (bands at 24 k-points) and 18 s (bands at 84 k-points) on 4 vCPUs.", "r²SCAN+rVV10+SOC single point with band energies (8 atoms, 3×3×3 k-mesh, bands at 10 k-points): 14 s on 4 vCPUs (Intel Xeon Platinum 8488C).", "r²SCAN+rVV10+SOC single point with band energies (8 atoms, 3×3×3 k-mesh, with a search for the band edges over many further k-points): 7 s on 16 vCPUs (AMD EPYC).", "Together these used 9.7 vCPU-minutes."]}}